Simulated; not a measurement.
{"formula": "Ca2IrO4", "space_group": "Pbca", "property": "Mössbauer parameters", "of": {"nucleus": "193Ir"}, "method": {"name": "r²SCAN", "program": "dft", "known_error": "These runs use the DFT code's usual PAW data, as the ground state did."}, "notes": ["The hyperfine field rests on the calculated magnetic order, leaves out its orbital and dipolar parts, which can be as large, and isn't given as a value. It has hardly been tested at this nucleus, and may be several times off.", "Spin–orbit coupling is left out, which can move the gradients at and beside Ir. In our tests it moved some heavy elements' by next to nothing, and Bi's in Bi₂Se₃ by over half.", "The gradients are those of the magnetic state, whose order, uneven filling of the orbitals or slight distortion can give a site a gradient or an asymmetry that the structure's symmetry forbids.", "The gradient at Ir depends on how its open d shell is filled, which spin–orbit coupling, left out here, can change. In our tests on four salts of Fe with nearly degenerate d orbitals, the splittings were mostly 1.6 to 3 times too large.", "The remaining notes are on the crystal's structure and ground state.", "r²SCAN can choose the wrong magnetic order, or give one to a crystal that really has none."], "caution": "The crystal's structure or ground state is in some doubt; see the notes after the results.", "values": {"sites": {"Ir": {"isomer_shift_mm_per_s": -1.07, "quadrupole_splitting_mm_per_s": -3.08, "Vzz_1e21_V_per_m2": -18.8, "asymmetry": 0.62, "Vzz_axis": "at 69° to its shortest bond (to O)", "contact_hyperfine_field_T": null}}}, "structure": {"cell": {"a": 5.211, "b": 5.573, "c": 12.148}, "sites": [["Ca", "8c", 0.0046, 0.0602, 0.3475], ["Ir", "4a", 0, 0, 0], ["O", "8c", 0.0561, 0.0211, 0.8338], ["O", "8c", 0.1811, 0.1923, 0.5272]], "relaxed_in": "r²SCAN", "starting_structure": "a calculated one from the Alexandria database"}, "ground_state": {"method": "r²SCAN", "program": "dft", "energy_above_hull_meV_per_atom": 51, "magnetic_order": "antiferromagnetic"}, "notes_on_the_results": {"notes": ["The parameters are for atoms at rest. Velocities are for the γ ray of 73 keV. The splitting has the sign of eQVzz, for the ground level's tabulated quadrupole moment Q of +751 mb (Stone, IAEA, INDC(NDS)-0833, 2021).", "At Ir the calculation gives a contact hyperfine field of size 23.5 T.", "By Löwdin's projections in the DFT code, Ir's d orbitals hold 7.05 electrons, and dxy + dx²−y² − (dxz + dyz)/2 − dz² is −0.26, with z along the axis of Vzz. These counts move charge from anions to cations, so they compare only between sites with like neighbours, and to about 0.03 electron. A positive imbalance makes Vzz more positive, but uneven p orbitals, which aren't counted, often outweigh it.", "The isomer shift is against Ir metal, from the density at the nucleus by a straight line that is fitted to the measured shifts of 7 sites. So few sites make the known error itself unsure, and five of them are complex ions, which we calculated in salts of our own choice.", "The remaining notes are on the crystal's structure and ground state.", "Another structure of this formula, one from OQMD in space group Cmmm, lies 14 meV per atom below the crystal.", "Another structure of this formula, one from the Materials Project in space group P-62m, lies 7 meV per atom below the crystal.", "Without a U, the gap in r²SCAN of a compound with moments on an open d shell can be several times too narrow.", "We don't give the band gap with spin–orbit coupling, which is in doubt."]}, "run_times": {"this_property": ["r²SCAN single point with electric field gradients (56 atoms, 120 k-points, spin-polarised): 4.3 min on 16 vCPUs (Intel Xeon).", "r²SCAN single point (56 atoms, 120 k-points, spin-polarised): 6.0 min on 16 vCPUs (AMD EPYC).", "Together these used 2.8 vCPU-hours."]}}